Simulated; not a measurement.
{"formula": "CuAlBrCl3", "space_group": "P1", "property": "spin–orbit splittings at the band edges", "method": {"name": "r²SCAN with spin–orbit coupling", "program": "dft", "known_error": "In our tests on 11 semiconductors with no atom heavier than tellurium, r²SCAN's split-off energies were typically 5% under the measured ones (in Carrier and Wei, arXiv:cond-mat/0403409), while its gaps are usually too narrow, and its spin splittings have had only one test against measurement (Sakano et al., arXiv:1205.3005)."}, "notes": ["The bands, and so the gap, were made self-consistent with spin–orbit coupling, with no atom moved.", "Coordinates of k are in the reciprocal axes of the conventional cell.", "The remaining notes are on the crystal's structure and ground state.", "r²SCAN binds monovalent Cu in halides too weakly against divalent Cu and the metal, by 0.3 to 0.5 eV for each Cu atom in our tests against measurement. So it makes the real CuCl, CuBr and CuI unstable, and halides with less Cu too stable.", "r²SCAN+rVV10 puts Cu's and Ag's filled d levels too high, so such a compound's gap is typically 1 to 2 eV too narrow, and can close."], "structure": {"cell": {"a": 5.365, "b": 5.383, "c": 6.292, "alpha": 65.98, "beta": 65.29, "gamma": 90.62}, "sites": [["Cu", "1a", 0, 0, 0], ["Al", "1a", 0.7465, 0.2343, 0.5086], ["Br", "1a", 0.1337, 0.6011, 0.2567], ["Cl", "1a", 0.3998, 0.3553, 0.7489], ["Cl", "1a", 0.6296, 0.1254, 0.2636], ["Cl", "1a", 0.8573, 0.882, 0.747]], "relaxed_in": "r²SCAN+rVV10", "starting_structure": "a calculated one from the Open Quantum Materials Database"}, "values": {"r²SCAN_gap_without_the_coupling_eV": 3.16, "r²SCAN_gap_with_the_coupling_eV": 3.12, "valence_top_at": "zone-boundary point k = (0.5, 0.5, 0.5)", "conduction_bottom_at": "Γ", "valence_spin_splitting_meV": 0, "valence_spin_splitting_coefficient_α_eV_Å": "under 0.05", "conduction_spin_splitting_meV": 0, "conduction_spin_splitting_coefficient_α_eV_Å": "under 0.05"}, "measured": ["Measured on CuAlBrCl3 (alloy, P-42c): optical gap 4.39 eV (diffuse reflectance onset)."], "ground_state": {"method": "r²SCAN+rVV10", "program": "dft", "energy_above_hull_meV_per_atom": 37, "magnetic_order": "none"}, "notes_on_the_results": {"notes": ["Without the coupling, neither edge is a threefold level that lies clear of the other bands, so no split-off energy is given.", "Spins at the valence edge: the band's two branches lie within 1 meV of each other. Near the zone-boundary point k = (0.5, 0.5, 0.5) they have no splitting that is linear in k, or one with a coefficient under 0.05 eV Å. The fit gives about 0.043, which is too small to be resolved here.", "Spins at the conduction edge: the band's two branches lie within 1 meV of each other. Near Γ they have no splitting that is linear in k, or one with a coefficient under 0.05 eV Å. The fit gives about 0.047, which is too small to be resolved here."]}, "run_times": {"this_property": ["r²SCAN single point, 2 runs (6 atoms): 11 s (72 k-points) and 32 s (294 k-points) on 4 vCPUs (Intel Xeon).", "r²SCAN single point with band energies (6 atoms, 72 k-points, bands at 246 k-points): 6 s on 16 vCPUs (AMD EPYC).", "r²SCAN single point with band energies, 2 runs (6 atoms, 72 k-points): 12 s (bands at 15 k-points) and 21 s (bands at 29 k-points) on 4 vCPUs (Intel Xeon).", "r²SCAN+SOC single point with band energies (6 atoms, 72 k-points, with a search for the band edges over many further k-points): 32 s on 16 vCPUs (Intel Xeon).", "Together these used 15 vCPU-minutes."]}}